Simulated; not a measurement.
{"formula": "Ti6Be23", "space_group": "Fm-3m", "property": "relaxed structure and formation energy", "method": {"name": "r²SCAN", "program": "dft", "known_error": "On alloys and other crystals with few anions or none in our tests, it missed measured formation enthalpies by 0.05 eV per atom and volumes by 1.5% on average. Its competing phases and elements may have used any of our builds. Put on one zero, their energies agreed within 0.13 meV per atom in nine of ten, but about one magnetic run in fifty ended in another state."}, "notes": ["A learned potential took the relaxation's first steps, and DFT finished it. No distortion of lower symmetry was looked for, except any that an order of spins or orbitals brings, so the crystal may be unstable against one.", "The hull is built from a list of measured and predicted phases of these elements, in the same method. Most of those were relaxed by a learned potential and then loosely by DFT, which in a few left the potential's cell as it was.", "In our tests the cohesive energies of 22 transition metals missed by 0.4 eV per atom on average, and a compound carries its elements' errors in proportion.", "The states at the Fermi level are averaged over about 0.1 eV.", "A label such as Be1 counts that element's sites, in the structure's order.", "The formation energy is relative to ω-Ti (lower in r²SCAN than its usual form) and hcp Be.", "Our list of phases has no other structure of this formula, so none was compared."], "caution": "Some of these results are doubtful; see the notes after them.", "structure": {"cell": {"a": 10.421}, "sites": [["Ti", "24e", 0.3036, 0, 0], ["Be", "4a", 0, 0, 0], ["Be", "24d", 0, 0.25, 0.25], ["Be", "32f", 0.124, 0.124, 0.124], ["Be", "32f", 0.3251, 0.3251, 0.3251]], "relaxed_in": "r²SCAN", "before_relaxation": {"source": "a calculated one from the Alexandria database", "space_group": "Fm-3m", "cell": {"a": 10.421}, "sites": [["Ti", "24e", 0.302, 0, 0], ["Be", "4a", 0, 0, 0], ["Be", "24d", 0, 0.25, 0.25], ["Be", "32f", 0.1241, 0.1241, 0.1241], ["Be", "32f", 0.325, 0.325, 0.325]]}}, "values": {"formation_energy_eV_per_atom": -0.224, "energy_above_hull_meV_per_atom": 7, "cohesive_energy_eV_per_atom": 4.21, "band_gap_eV": 0.0, "states_at_fermi_level_per_eV_per_atom": 0.29, "unenhanced_sommerfeld_coefficient_mJ_per_K2_per_mol_of_atoms": 0.69, "density_g_per_cm3": 2.9, "volume_Å3_per_atom": 9.76, "magnetic_order": "ferromagnetic", "kind_of_order_is_decided_in_this_method": true, "net_moment_μB_per_formula_unit": 2.76, "dimensions_of_bonding": 3, "is_polar": false, "nearest_neighbours_Å": {"Be–Be": 2.13, "Ti–Be": 2.59}, "neighbours": {"Ti": "12 Be (4 at 2.59, 4 at 2.62 and 4 at 2.66 Å) and 4 Ti at 2.89 Å", "Be1": "8 Be at 2.24 Å [cube]", "Be2": "8 Be (4 at 2.13 and 4 at 2.26 Å) and 4 Ti at 2.66 Å [icosahedron]", "Be3": "10 Be (7 at 2.23 to 2.26 and 3 at 2.59 Å) and 3 Ti at 2.62 Å", "Be4": "9 Be (3 at 2.13, 3 at 2.21 and 3 at 2.23 Å) and 3 Ti at 2.59 Å [icosahedron]"}, "lowest_mixture_of_other_formulas": [{"formula": "TiBe3", "space_group": "R-3m", "share_of_atoms": 0.702, "formation_energy_eV_per_atom": -0.238, "structure_is_from": "the Materials Project"}, {"formula": "Ti2Be17", "space_group": "R-3m", "share_of_atoms": 0.298, "formation_energy_eV_per_atom": -0.211, "structure_is_from": "the Materials Project"}], "energy_above_that_mixture_meV_per_atom": 7}, "notes_on_the_results": {"notes": ["The relaxed crystal is itself among the listed phases, one from Alexandria.", "DFT often gives a metal weak moments that the real one lacks, so this one's may not be real."]}, "run_times": {"relaxation_and_ground_state": ["The learned potential PET-MAD, first guess at the structure, which DFT may not use (29 atoms): 13 s on 4 vCPUs (AMD EPYC).", "r²SCAN single point, 4 runs (29 atoms): from 4 s (5×5×5 k-mesh, light settings) to 6 s (128 k-points, spin-polarised, light settings) on 4 vCPUs (AMD EPYC), summing to 21 s.", "r²SCAN single point, 9 runs (spin-polarised): from 4 s (29 atoms, 5×5×5 k-mesh, light settings) to 23 s (58 atoms, 256 k-points) on 16 vCPUs, summing to 1.8 min.", "r²SCAN relaxation (29 atoms, 5×5×5 k-mesh, spin-polarised, 6 steps): 6 s on 16 vCPUs (AMD EPYC).", "r²SCAN single point (29 atoms, 5×5×5 k-mesh, spin-polarised, light settings): 62 s on 16 vCPUs (Intel Xeon).", "r²SCAN single point with band energies (29 atoms, 8×8×8 k-mesh, bands at 47 k-points, spin-polarised): 30 s on 16 vCPUs (Intel Xeon).", "Together these used 56 vCPU-minutes."]}}